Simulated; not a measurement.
{"film": "amorphous In–Ga–Zn oxide (In:Ga:Zn = 1:1:4)", "defect": "an oxygen vacancy", "method": "Plane-wave PAW DFT in VASP 6.6.1, with the potentials In_d, Ga_d_GW, Zn, O and H, at 450 eV, in a periodic amorphous cell of about 72 metal atoms, made self-consistent at the one k-point (¼, ¼, ¼). Each run begins with a rough one in PBEsol, which in a charged cell gives a BRMIX warning, as it starts from neutral atoms. Every run is a single point at a structure that r²SCAN relaxed in our DFT code, in a cell that a learned potential had quenched. A defect's structure is a minimum from a search about one site. It needn't be the lowest there, nor its charge the stable one. The cell has one defect for about 100 O, and a uniform background cancels any charge. Its O are matched to the perfect film's by the least movement, which also names any vacant site, and a distance from the defect is from the nearest of that site and its H. r²SCAN and LAK are meta-GGAs, and HSE06 is a screened hybrid. A quadrupole coupling, as NMR sees it, is C_Q = eQV_zz/h, where V_zz is the largest principal value in size of the electric field gradient at the nucleus, with the atoms at rest and no spin. η is that tensor's asymmetry, from 0 to 1, and near 1 the sign of C_Q means little. Q is 2.85783 for ²H, −25.58 for ¹⁷O, 772 for ¹¹⁵In, 107 for ⁷¹Ga and 122 for ⁶⁷Zn, in mb (Pyykkö, Mol. Phys. 116, 1328, 2018), the last good to 8%. The cores are frozen, so their polarisation is left out. The atoms described are any H, any hydroxyl's O, the nearest metal to any H on metal and, where electrons are trapped, the nearby metal or pair of metals whose spheres gain most s electrons in r²SCAN. Beside an H, those must also match the metals that hold the electrons in our DFT code. If that leaves no O or no metal, the most changed one is added, which is that within 4 Å whose 1s level the defect moves most, up or down. In, Ga and Zn count as bonded to O within 2.65, 2.35 and 2.5 Å, and to H within 2.45, 2.2 and 2.25, and H to O within 1.3.", "film's_making": "The film is modelled by 6 cubic, periodic and stoichiometric cells of 156 atoms, with no surface and no hydrogen of their own. A learned potential cooled each from a melt, at 10 K/ps from 1,900 to 700 K, at no pressure. 2 more of this film's cells were dropped for beginning to crystallise. r²SCAN relaxed the cells to zero pressure, though a cube keeps a shear stress of about 1 GPa, and aged them: it put a vacancy (neutral, and +2) or a proton at each O, or a hydride beside each metal atom, relaxed, undid that and relaxed again, and kept any form that was over 0.04 eV lower with no O–O or metal–metal bond. A wider search can still find lower ones. A sputtered or ALD film isn't made so, and its structure may differ.", "known_errors": "Against PySCF's r²SCAN with all electrons in 11 small molecules, the gradients at In, Ga and Zn were on average 10 to 12% too small with the usual potentials, and 2 to 4% with semicore ones, which free the next s and p shells. With either they were about 4% too small at O, and 3% too large at H. In four cells of amorphous InGaZnO₄, semicore potentials raised In's by 10%, Ga's by 9% and Zn's by 4%. No value here is corrected for that. In five defects' cells with the usual potentials, a cutoff of 600 eV or four k-points moved an element's in r²SCAN by under 1% on average. No larger cell was tried, and no second code has repeated a film.", "lab_check": "Against seven measured couplings of Zn, Ga and O in crystalline oxides and hydroxides, r²SCAN's median miss was 20%, which misses our bar of 15%, LAK's 20% and HSE06's 18%. r²SCAN's were 20 to 26% too small at three Ga, 43% at the one Zn, and up to 17% too large at three O. With semicore potentials, which we tried afterwards, its median miss was 18%. We found none at In or H, or in a film.", "series": "Quadrupole couplings: oxygen vacancies in amorphous In–Ga–Zn oxide (In:Ga:Zn = 1:1:4)", "cell": {"name": "cell 1, site 80", "atoms_with_no_defect": "In12 Ga12 Zn48 O84", "side_Å": 12.49, "film's_density_g/cm³": 5.7}, "charge": "0", "metals_about_the_vacant_site_in_the_perfect_film": "InGaZn", "atoms_within_4_Å_of_the_defect_or_described_below,_by_their_numbers_in_this_cell,_xyz_in_Å": "the vacant site: 0.00 0.00 0.00; In 7: -0.86 0.80 1.52; Zn 48: 0.94 0.41 -1.69; Ga 22: 0.25 -1.95 0.43; O 81: 0.45 -1.58 -1.38; O 100: -0.77 -1.56 2.03; O 121: 1.40 2.28 -1.27; O 79: 1.88 -1.91 1.29; O 109: 2.08 1.69 1.51; O 142: -0.33 0.35 -3.16; Zn 52: -0.31 3.15 -0.66; Zn 59: 2.74 -0.15 1.81; O 139: -2.92 0.12 1.54; O 85: -1.41 2.86 0.97; O 136: 2.62 -0.17 -2.56; O 134: -1.84 2.66 -1.76; O 133: -3.23 -1.52 -1.07; Ga 13: 2.77 2.53 0.01; In 3: -0.60 -1.74 -3.29; Zn 35: 2.26 -2.07 -2.32; O 97: 0.21 -3.82 0.36; Ga 16: -1.72 1.52 -3.15", "about_this_form": ["In r²SCAN this form's highest filled level lies over the conduction edge or within 0.3 eV of it, so in a larger cell the band may take its electrons."], "nuclei": [{"nucleus": "¹⁷O of atom 81", "is": "the most changed O within 4 Å", "neighbours_(and_how_many_O_each_metal_has)": "Ga at 1.86 Å (4 O), Zn at 2.07 Å (4 O), Zn at 2.09 Å (4 O), In at 2.19 Å (5 O)", "from_the_defect_Å": 2.15, "in_the_perfect_film": "Ga at 1.94 Å (5 O), Zn at 2.00 Å (4 O), Zn at 2.11 Å (5 O), In at 2.11 Å (5 O)", "moved_from_there_Å": 0.62, "in_the_perfect_film_in_r²SCAN": {"C_Q_MHz": 2.56, "η": 0.57}, "C_Q_MHz": {"r²SCAN": -3.13, "LAK": -2.9, "HSE06": -3.27}, "η": {"r²SCAN": 0.54, "LAK": 0.59, "HSE06": 0.54}}, {"nucleus": "¹¹⁵In of atom 7", "is": "a metal with a share of the trapped electrons", "neighbours": "O at 2.17, 2.19, 2.20 and 2.42 Å; nearest metal Ga at 3.16 Å", "from_the_defect_Å": 1.92, "in_the_perfect_film": "O at 2.06, 2.11, 2.12, 2.15 and 2.29 Å; nearest metal Ga at 3.15 Å", "moved_from_there_Å": 0.17, "s_electrons_gained_in_r²SCAN": 0.17, "in_the_perfect_film_in_r²SCAN": {"C_Q_MHz": -206, "η": 0.73}, "C_Q_MHz": {"r²SCAN": -136, "LAK": -152, "HSE06": -159}, "η": {"r²SCAN": 0.99, "LAK": 0.85, "HSE06": 0.87}}], "other_atoms_within_4_Å": {"columns": "the atom (and its neighbours), its distance from the defect in Å, C_Q in MHz in the perfect film in r²SCAN, the same here in r²SCAN, LAK and HSE06, and η here in r²SCAN", "rows": ["Zn 48 (4 O) 1.97 16.6 17.2 17.3 17.2 0.64", "Ga 22 (4 O, was 5 O) 2.01 21.6 -12.0 -12.1 -12.5 0.28", "O 100 (In3Ga) 2.67 -1.81 -3.41 -3.35 -3.49 0.55", "O 121 (GaZn3) 2.96 2.43 1.79 1.69 1.90 0.87", "O 79 (InGaZn2) 2.98 1.64 2.26 2.07 2.29 0.58", "O 109 (GaZn2) 3.08 5.22 5.18 4.95 5.48 0.55", "O 142 (InGaZn) 3.20 3.84 3.47 3.13 3.71 0.83", "Zn 52 (4 O) 3.24 10.4 8.1 8.4 8.2 0.69", "Zn 59 (4 O) 3.28 14.7 15.5 15.9 15.8 0.94", "O 139 (In2Ga) 3.30 3.84 3.94 3.67 4.26 0.36", "O 85 (InZn3) 3.33 -1.81 -2.14 -2.00 -2.05 0.76", "O 136 (Zn4) 3.66 2.62 2.30 2.17 2.35 0.10", "O 134 (GaZn3) 3.69 -2.26 2.23 -2.08 2.39 0.98", "O 133 (InGaZn) 3.73 5.23 5.17 4.83 5.39 0.57", "Ga 13 (4 O) 3.75 -13.5 -14.6 -14.6 -15.3 0.81", "In 3 (5 O) 3.78 327 324 319 346 0.35", "Zn 35 (4 O) 3.84 -24.7 -29.2 -29.4 -30.6 0.49", "O 97 (GaZn3) 3.85 1.69 1.35 1.27 1.43 0.86", "Ga 16 (4 O) 3.89 12.9 12.9 13.0 13.5 0.83"]}, "run_times": ["r²SCAN ground state, with core levels and field gradients, in VASP, 2 runs (155 to 156 atoms): 670 to 739 s each on 16 vCPUs (AMD EPYC).", "LAK ground state, with core levels and field gradients, in VASP (155 atoms): 479 s on 16 vCPUs (AMD EPYC).", "HSE06 ground state, with core levels and field gradients, in VASP (155 atoms): 3,154 s on 16 vCPUs (AMD EPYC)."]}